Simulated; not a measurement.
{"formula": "Cs3TbTm2Te6", "space_group": "C2/m", "property": "effective masses", "method": {"name": "r²SCAN+rVV10 without spin–orbit coupling or phonons, as the bare bands' conductivity masses, averaged over each edge's carriers at 300 K", "program": "Our DFT code and BoltzTraP2 26.3.1", "known_error": "We have no test with 4f electrons in the core, and in our tests against HSE06 with spin–orbit coupling, r²SCAN's mean masses were 8% off for the electrons of 12 semiconductors and 13% off for the holes of nine, which were mostly too light."}, "notes": ["A carrier's mass is the harmonic mean over directions.", "The distance to the next band is the least at one k-point, among the states within 0.1 eV of the edge.", "Spin–orbit coupling on its heavy atoms can change the masses markedly.", "Real 4f levels, which are left out, can lie within the gap, and then take the place of a band edge.", "Spin–orbit coupling splits a degenerate valence top, and can make the holes' density-of-states mass lighter.", "Coordinates of k are in the reciprocal axes of the conventional cell.", "The remaining notes are on the crystal's structure and ground state.", "Tb and Tm are calculated as trivalent, with their 4f electrons held in the core, so those moments and levels are left out. Their PAW files are pslibrary's, regenerated with an added f projector that was set by agreement with VASP.", "Tm's empty 4f level may really lie below the conduction band, and narrow the gap.", "The gap in r²SCAN+rVV10 is typically 20 to 30% too narrow, by our tests.", "With spin–orbit coupling a gap in r²SCAN+rVV10 is usually too narrow, so it needn't be nearer the real one than the gap without.", "The ground state's values with spin–orbit coupling are our DFT code's without it, plus the changes that VASP finds in r²SCAN, since our DFT code can't add it with our PAW files that hold 4f electrons in the core."], "caution": "The crystal's structure or ground state is in some doubt; see the notes after the results.", "structure": {"cell": {"a": 7.733, "b": 13.393, "c": 9.215, "beta": 106.24}, "sites": [["Cs", "2a", 0, 0, 0], ["Cs", "4g", 0, 0.335, 0], ["Tb", "2d", 0, 0.5, 0.5], ["Tm", "4h", 0, 0.1668, 0.5], ["Te", "4i", 0.2257, 0, 0.6894], ["Te", "8j", 0.2321, 0.3313, 0.6901]], "relaxed_in": "r²SCAN+rVV10", "starting_structure": "a calculated one from the Alexandria database"}, "values": {"electron_mass_mₑ": 0.44, "electron_masses_by_direction_mₑ": {"along b": 0.39, "along a": 0.4, "normal to the ab plane": 0.58}, "electron_density_of_states_mass_mₑ": 1.2, "effective_density_of_conduction_states_at_300_K_per_cm3": 3.1e+19, "conduction_bottom_at": "zone-boundary point k = (0.5, 0.5, −0.5)", "distance_to_the_next_conduction_band_eV": 0.29, "hole_mass_mₑ": 0.52, "hole_masses_by_direction_mₑ": {"along b": 0.37, "along a": 0.37, "normal to the ab plane": 2.8}, "hole_density_of_states_mass_mₑ": 1.1, "effective_density_of_valence_states_at_300_K_per_cm3": 2.8e+19, "valence_top_at": "Γ", "distance_to_the_next_valence_band_eV": 0.0}, "ground_state": {"method": "r²SCAN+rVV10", "program": "our DFT code", "energy_above_hull_meV_per_atom": 1, "magnetic_order_without_4f_moments": "none"}, "notes_on_the_results": {"notes": ["Two bands meet at the valence top, to within 5 meV.", "The remaining notes are on the crystal's structure and ground state.", "The ground state's band edges weren't searched for again with spin–orbit coupling, so its gap with that may be too wide."]}, "run_times": {"this_property": ["Our DFT code, r²SCAN+rVV10 single point with band energies, 6 runs (12 atoms, 3×3×3 k-mesh): from 16 s (bands at 38 k-points) to 53 s (bands at 257 k-points) on 16 vCPUs (Intel Xeon), summing to 3.6 min.", "BoltzTraP2, band interpolation and Boltzmann transport (12 atoms, 6 bands, 785 irreducible k-points): 15 s on 4 vCPUs (AMD EPYC).", "Together these used 58 vCPU-minutes."]}}